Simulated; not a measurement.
{"formula": "Ba2CoF6", "space_group": "C2/m", "property": "relaxed structure and formation energy", "method": {"name": "r²SCAN+U (U = 2.3 eV on Co)", "program": "dft", "known_error": "On oxides and halides with a U in our tests, it missed measured formation enthalpies by 0.03 eV per atom and volumes by 1% on average. Its competing phases and elements may have used any of our builds. Put on one zero, their energies agreed within 0.13 meV per atom in nine of ten, but about one magnetic run in fifty ended in another state."}, "notes": ["A learned potential took the relaxation's first steps, and DFT finished it. No distortion of lower symmetry was looked for, except any that an order of spins or orbitals brings, so the crystal may be unstable against one.", "The hull is built from a list of measured and predicted phases of these elements, in the same method. Most of those were relaxed by a learned potential and then loosely by DFT, which in a few left the potential's cell as it was.", "The energies of the metals with a U, and of O₂, F₂ and Cl₂, each have a shift that is fitted to measured formation enthalpies.", "In our tests on fluorides of Cr and Co, the method favoured the metal's higher valence by about 0.2 eV per metal atom, which bears on the energy above the hull.", "A label such as F1 counts that element's sites, in the structure's order.", "The formation energy is relative to bcc Ba, Co's fitted energy and F₂'s fitted energy.", "Its gap is called direct or indirect in the zone of the magnetic cell, which is twice as large as the crystal's primitive cell and folds its bands.", "In our tests on five chlorides and bromides, the gap in r²SCAN with a U was up to 1.5 eV too narrow. We have tested no fluoride, whose gap may be several eV too narrow.", "r²SCAN+U can choose the wrong magnetic order, or give one to a crystal that really has none.", "With a U, an order of the d orbitals can distort a crystal far more than it really does."], "caution": "Some of these results are doubtful; see the notes after them.", "values": {"formation_energy_eV_per_atom": -3.533, "energy_above_hull_meV_per_atom": 62, "band_gap_eV": 3.86, "gap_is_direct": true, "least_direct_gap_eV": 3.86, "density_g_per_cm3": 5.3, "volume_Å3_per_atom": 15.57, "magnetic_order": "antiferromagnetic", "kind_of_order_is_decided_in_this_method": false, "net_moment_μB_per_formula_unit": 0.0, "dimensions_of_bonding": 3, "is_polar": false, "nearest_neighbours_Å": {"Co–F": 2.01, "Ba–F": 2.61}, "neighbours": {"Ba": "11 F at 2.61 to 3.13 Å [1 more F at 3.45 Å]", "Co": "6 F at 2.01 Å [CoF₆ octahedron]", "F1": "1 Co at 2.01 Å and 3 Ba (1 at 2.61 and 2 at 2.86 Å)", "F2": "1 Co at 2.01 Å and 4 Ba (2 at 2.72 to 2.74 and 2 at 3.09 to 3.13 Å)"}, "shortest_distances_of_other_pairs_Å": {"Ba–Co": 3.51}, "lowest_mixture_of_other_formulas": [{"formula": "Ba2Co3F10", "space_group": "C2/m", "share_of_atoms": 0.556, "formation_energy_eV_per_atom": -3.114, "structure_is_from": "Alexandria"}, {"formula": "BaF2", "space_group": "Fm-3m", "share_of_atoms": 0.444, "formation_energy_eV_per_atom": -4.197, "structure_is_from": "the Materials Project"}], "energy_above_that_mixture_meV_per_atom": 62}, "structure": {"cell": {"a": 10.126, "b": 5.67, "c": 6.056, "beta": 126.29}, "sites": [["Ba", "4i", 0.247, 0, 0.7452], ["Co", "2a", 0, 0, 0], ["F", "4i", 0.2405, 0, 0.3086], ["F", "8j", 0.0346, 0.2449, 0.7991]], "relaxed_in": "r²SCAN+U (U = 2.3 eV on Co)", "before_relaxation": {"source": "a calculated one from the Alexandria database", "space_group": "I4/mmm", "cell": {"a": 5.863, "c": 8.205}, "sites": [["Ba", "4d", 0, 0.5, 0.25], ["Co", "2a", 0, 0, 0], ["F", "4e", 0, 0, 0.2426], ["F", "8h", 0.2439, 0.2439, 0]]}}, "notes_on_the_results": {"notes": ["The lowest orders that were compared lie within 1 meV per magnetic atom of each other, so in this method the crystal would order only below about 10 K, if at all, unless other pairs of spins couple more strongly.", "The crystal's relaxation began in space group I4/mmm with 9 atoms in the primitive cell, and didn't keep that symmetry.", "Through its 11 F, Ba shares faces with 4 Ba and 3 Co, edges with 2 Ba and 1 Co, and corners with 10 Ba. Through its 6 F, Co shares faces with 6 Ba, and edges with 2 Ba.", "Another structure of this formula, one built by analogy with a form of Ba₂CuF₆, in space group Cmce, lies 61 meV per atom below the crystal. That structure has a formation energy of −3.593 eV per atom and 15.1 Å³ per atom, and is listed with 18 atoms in its primitive cell. On its own mesh of k-points, that structure's gap is 3.9 eV in r²SCAN+U (a full calculation may find another magnetic order, and a gap that differs by about 1 eV).", "Another structure of this formula, one from the Materials Project in space group I4/mmm, lies 55 meV per atom below the crystal.", "The magnetic order is undecided, since the lowest states are too close to rank with confidence.", "The gap depends on the order: in r²SCAN+U and on the same k-points, another state, with a net moment of 3.0 μB per formula unit, has a gap that is 0.07 eV narrower.", "Occupations of the d shells' natural orbitals, out of 1 for each spin, with U = 2.3 eV on Co: Co, majority 1.00 × 5 and minority 1.00 × 2, 0.10 × 2, 0.04.", "The electrons with a U may settle in several states, and this is the lowest that a search found in this cell. The orbitals with a U have less symmetry than the starting structure, and the atoms were free to follow."]}, "run_times": {"relaxation_and_ground_state": ["The learned potential PET-OMat, first guess at the structure, which DFT may not use (9 atoms): 8 s on 4 vCPUs (AMD EPYC).", "r²SCAN+U single point, 3 runs (9 atoms, 75 k-points, spin-polarised): 20 to 21 s each on 4 vCPUs (Intel Xeon), summing to 62 s.", "r²SCAN+U search for the lowest filling of the orbitals, 3 runs (spin-polarised, light settings): from 24 s (18 atoms, 12 k-points) to 51 s (9 atoms, 3×3×3 k-mesh) on 4 vCPUs (Intel Xeon), summing to 1.9 min.", "r²SCAN+U single point, 14 runs: from 8 s (9 atoms, 4×4×4 k-mesh, light settings) to 22 s (18 atoms, 36 k-points, spin-polarised, light settings) on 4 vCPUs (Intel Xeon), summing to 3.6 min.", "r²SCAN+U single point, 5 runs (spin-polarised): from 9 s (18 atoms, 32 k-points, light settings) to 35 s (18 atoms, 150 k-points) on 16 vCPUs (Intel Xeon), summing to 79 s.", "r²SCAN+U relaxation (9 atoms, 75 k-points, spin-polarised, 12 steps): 82 s on 4 vCPUs (Intel Xeon).", "r²SCAN+U relaxation, 2 runs (9 atoms, 4×4×4 k-mesh, spin-polarised): 14 s (4 steps) and 18 s (8 steps) on 16 vCPUs (Intel Xeon).", "r²SCAN+U single point with band energies, 2 runs (18 atoms, 150 k-points, spin-polarised): 36 s (bands at 52 k-points) and 1.9 min (bands at 131 k-points) on 16 vCPUs (Intel Xeon).", "Together these used 1.7 vCPU-hours."]}}